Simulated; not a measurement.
{"formula": "Cs2AgYbCl6", "space_group": "Fm-3m", "property": "orbital make-up of the electronic states", "method": {"name": "r²SCAN+rVV10, with Löwdin's projections of the states", "program": "our DFT code", "known_error": "In our tests on 61 crystals, our DFT code and VASP agreed within 0.05 eV on a centre and 1 point on a share nine times in ten, but another choice of orbitals often changes a share by 10 to 60% of itself, and typically moves a centre by 0.1 eV, or by 0.3 for an early metal's d and 0.7 for a metal's p."}, "notes": ["Our DFT code projects the states on free atoms' orbitals, made orthogonal by Löwdin's method, and our own script averages over energy, so counts and shares are approximate.", "A shell's centre is the mean energy of the middle 80% of its filled states, over all its element's atoms, and its marks are the means around their 10% and 90% points. Its count includes its share of the bonds, so a formally empty shell has one too.", "Energies are from the valence-band top, and states are counted down to −12 eV, or −17 for Cs 5p, Yb 5d and Cl 3p. A shell may have gaps between its marks, so its centre is a mean and needn't be a level. Weight in a distant band can pull a mark far out, and the centre too.", "The shares of the highest filled and the lowest empty state are means over any states that are degenerate with them. Those within 0.3 eV can differ, since a flatter band nearby can outweigh that state.", "The rest of the states lies in shells that aren't named, such as most elements' outer s, or in no orbital, as between the atoms. Most metals' empty p shells aren't projected on, so their neighbours' counts and shares take in part of that weight.", "The empty d shell of Cs isn't projected on, so the other atoms' shares take in part of that weight.", "The d shell of Yb is wide enough to take in part of the neighbours' states, so its weight in the filled states can be too high.", "These states are calculated without spin–orbit coupling, which would split Cs 5p and Yb 4f.", "The remaining notes are on the crystal's structure and ground state.", "r²SCAN binds trivalent Yb too weakly, by about 0.6 eV for each Yb atom beyond its usual error, and divalent YbCl₂ by 0.4, in our tests against measurement. It also puts Yb's filled 4f levels too high, which narrows the gap of a compound of divalent Yb or closes it.", "Beside the open 4f shell of trivalent Ce, Eu or Yb, the gap in r²SCAN+rVV10 usually opens at the 4f levels, and was 4 to 8 times too narrow in our tests on five oxides.", "r²SCAN+rVV10 can choose the wrong magnetic order, or give one to a crystal that really has none."], "caution": "The crystal's structure or ground state is in some doubt; see the notes after the results.", "values": {"filled_shells": {"Cs 5p": {"electrons_per_atom": 6.0, "centre_eV": -6.86, "lower_mark_eV": -6.9, "upper_mark_eV": -6.7}, "Ag 4d": {"electrons_per_atom": 9.8, "centre_eV": -1.82, "lower_mark_eV": -3.5, "upper_mark_eV": -0.3}, "Yb 5d": {"electrons_per_atom": 1.9, "centre_eV": null, "lower_mark_eV": null, "upper_mark_eV": -1.8}, "Yb 4f": {"electrons_per_atom": 13.2, "centre_eV": -1.66, "lower_mark_eV": -2.5, "upper_mark_eV": -0.8}, "Cl 3p": {"electrons_per_atom": 5.6, "centre_eV": -2.23, "lower_mark_eV": -3.6, "upper_mark_eV": -1.1}}, "shares_within_0.3_eV_of_the_valence_band_top_percent": {"Ag 4d": 44, "Cl 3p": 42, "Yb 4f": 10, "Yb 5d": 1, "the rest": 3}, "shares_within_0.3_eV_of_the_conduction_band_bottom_percent": {"Yb 4f": 77, "Cl 3p": 15, "Ag 4d": 7, "the rest": 1}, "shares_of_the_highest_filled_state_percent": {"Cl 3p": 50, "Ag 4d": 43, "Yb 4f": 6, "the rest": 2}, "shares_of_the_lowest_empty_state_percent": {"Yb 4f": 94, "Cl 3p": 5, "the rest": 1}}, "structure": {"cell": {"a": 10.536}, "sites": [["Cs", "8c", 0.25, 0.25, 0.25], ["Ag", "4a", 0, 0, 0], ["Yb", "4b", 0.5, 0.5, 0.5], ["Cl", "24e", 0.2541, 0, 0]], "relaxed_in": "r²SCAN+rVV10", "starting_structure": "a guess, made by putting other elements into another crystal's structure, and relaxing or resizing it with learned potentials"}, "ground_state": {"method": "r²SCAN+rVV10", "program": "our DFT code", "energy_above_hull_meV_per_atom": 0, "magnetic_order": "antiferromagnetic"}, "notes_on_the_results": {"notes": ["Part of Yb 5d lies far down, among the s bands, which pull its lower mark down to −14.5 eV, and can pull its centre too, which comes out at −5.79 eV, so neither is given as a value.", "The highest energy at which Cs 5p holds most of the states is −6.75 eV, and the next band begins 2.10 eV above that.", "The remaining notes are on the crystal's structure and ground state.", "A distortion to a lower symmetry strains the crystal by up to 0.4% and shifts atoms by up to 0.02 Å, which is averaged out in the structure that is given."]}, "run_times": {"this_property": ["Our DFT code, r²SCAN+rVV10 single point with density of states (20 atoms, 5×5×5 k-mesh, 9×9×9 k-mesh for the density of states, spin-polarised): 2.3 min on 16 vCPUs (Intel Xeon)."]}}